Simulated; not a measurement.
{"formula": "CuHg2TeO6", "space_group": "C2/m", "property": "electric field gradients and quadrupole couplings", "method": {"name": "r²SCAN+U (U = 3 eV on Cu)", "program": "dft", "known_error": "These runs use the DFT code's usual PAW data, as the ground state did."}, "notes": ["The gradients are for atoms at rest. Vzz is the tensor's principal value of largest size. A coupling is the size of eQVzz/h, for the isotope's tabulated quadrupole moment Q (Stone, IAEA, INDC(NDS)-0833, 2021). A site's number counts its element's sites in the structure's order.", "Spin–orbit coupling is left out, which can move the gradients at and beside Hg and Te. In our tests it moved some heavy elements' by next to nothing, and Bi's in Bi₂Se₃ by over half.", "We haven't compared a gradient at Hg with measurement, so the known error doesn't cover it.", "The gradients are those of the magnetic state, whose order, uneven filling of the orbitals or slight distortion can give a site a gradient or an asymmetry that the structure's symmetry forbids. Where it makes a site's atoms differ, the largest is given. An NQR line leaves out the hyperfine field of that order, which would split it.", "The remaining notes are on the crystal's structure and ground state.", "In our tests on ten oxides and oxychlorides of divalent Cu, the gap in r²SCAN with a U missed measured ones by 0.4 eV on average, and was from 1.0 too narrow to 0.4 too wide.", "r²SCAN+U can choose the wrong magnetic order, or give one to a crystal that really has none."], "caution": "The crystal's structure or ground state is in some doubt; see the notes after the results.", "values": {"sites": {"Cu": {"Vzz_1e21_V_per_m2": -14.0, "asymmetry": 0.01, "isotope": "63Cu", "quadrupole_coupling_size_MHz": 74.4, "highest_NQR_line_MHz": 37.2}, "Hg": {"Vzz_1e21_V_per_m2": -22.8, "asymmetry": 0.37, "Vzz_axis": "at 15° to its shortest bond (to O)", "isotope": "201Hg", "quadrupole_coupling_size_MHz": 213, "highest_NQR_line_MHz": 109}, "Te": {"Vzz_1e21_V_per_m2": -9.63, "asymmetry": 0.12}, "O1": {"Vzz_1e21_V_per_m2": 12.0, "asymmetry": 0.64, "isotope": "17O", "quadrupole_coupling_size_MHz": 7.42, "highest_NQR_line_MHz": 2.08}, "O2": {"Vzz_1e21_V_per_m2": 10.2, "asymmetry": 0.31, "isotope": "17O", "quadrupole_coupling_size_MHz": 6.29, "highest_NQR_line_MHz": 1.85}}}, "structure": {"cell": {"a": 10.201, "b": 5.404, "c": 5.207, "beta": 120.4}, "sites": [["Cu", "2a", 0, 0, 0], ["Hg", "4i", 0.2413, 0, 0.7196], ["Te", "2d", 0, 0.5, 0.5], ["O", "4i", 0.295, 0, 0.1754], ["O", "8j", 0.0666, 0.2482, 0.3197]], "relaxed_in": "r²SCAN+U (U = 3 eV on Cu)", "starting_structure": "a calculated one from the Alexandria database"}, "ground_state": {"method": "r²SCAN+U", "program": "dft", "energy_above_hull_meV_per_atom": 50, "magnetic_order": "antiferromagnetic"}, "notes_on_the_results": {"notes": ["The remaining notes are on the crystal's structure and ground state.", "The electrons with a U may settle in several states, and this is the lowest that a search found in this cell."]}, "run_times": {"this_property": ["r²SCAN+U single point with electric field gradients (20 atoms, 192 k-points, spin-polarised): 81 s on 16 vCPUs (Intel Xeon)."]}}